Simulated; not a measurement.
{"formula": "BaMo3O10", "space_group": "P2_1/c", "property": "barrier to an ion's migration", "of": {"ion": "Ba", "charge": 2, "mechanism": "vacancy", "path": "the easiest"}, "method": {"name": "HSE06 in a supercell, on paths from nudged elastic bands in the learned potential PET-MAD", "program": "The DFT code, with UPET 0.3.1 and ASE 3.30 for the paths", "known_error": "In our tests on 21 barriers of charged defects in insulators, nearly all of them vacancies, HSE06 missed the measured one by 0.16 eV on average and was too low in 17, where r²SCAN missed by 0.13 eV."}, "notes": ["The barrier is the least energy, above the lowest form of one isolated vacancy, at which the hops that were found join into an endless path. The energy to make the vacancy, its binding to other defects, and zero-point motion are left out.", "The supercell has 112 atoms and repeats every 10.4 Å, with the crystal's lattice held. The vacancy is made by removing Ba²⁺, against a uniform background charge, so no polaron goes with it. The lattice is r²SCAN's, and HSE06's own could give another barrier. The potential has no notion of charge, so its own energies may be those of another charge.", "The potential's own figures and the size corrections come from structures that the learned potential PET-MAD relaxed and DFT didn't. The potential was trained on r²SCAN, and has no notion of charge.", "Each energy has its own size correction, for the strain between the defect and its periodic copies, which the potential finds in a cell of 224 atoms. By a sum over point charges, the charge's interaction with its copies makes the barrier too high by about 1.1 eV divided by the static permittivity, which wasn't calculated.", "HSE06 samples the supercell's whole zone with one special k-point.", "The search follows a limited number of forms and hops, and can miss a lower path.", "Fixed settings of the search for hops, unless a run says otherwise: BFGS relaxes the defect's forms to 0.015 eV/Å or for 150 steps, whichever comes first. Each hop is first relaxed halfway along, in up to 5 of the roomiest ways past the atoms in between. Only hops that may bear on a barrier, and a few more, get a band, by one of those ways. Another way gets one only if its middle lies below that band's top, so a lower way can be missed. A band starts with 5 to 9 images between its ends, and has springs of 1 eV/Å² and the improved tangent. FIRE moves it to 0.3 eV/Å or for 25 steps, and then, with its top image climbing and looser limits for the others, to 0.04 eV/Å or for 80 steps. A band that passes a resting place is split there. A top image that hasn't settled is then moved on its own, by BFGS. A hop is given up if its ends relax to other places, if over 0.12 eV/Å is left on its top image, or if an atom jumps over 2.2 Å between images. In a larger cell BFGS relaxes each form and saddle to 0.01 eV/Å or for 110 steps, with a saddle kept from moving along its unstable mode, or along its band if none is found. It counts as lost there if its fastest atom's distance to one of its 4 nearest neighbours changes by over 0.3 Å. Any band still running 120 minutes into the search is stopped, and so is any relaxation at 180 minutes.", "Fixed settings of the denser bands in PET-MAD: up to 12 hops that still have no saddle, and may decide the easiest path or the barrier that was asked for, get such bands from two starts, and keep the lower. Those have 7 to 35 images between their ends, whatever number the run has set, and springs of 5 eV/Å². FIRE moves them whole for up to 250 steps, and only then do their top images climb, by BFGS. They are given up 220 minutes into the search, and in this potential the search's other two limits on time are 180 minutes longer than usual.", "Fixed settings of DFT's correction of a hop: it takes up to 10 quasi-Newton steps, which start from the potential's force constants and move no atom over 0.2 Å. They end once the next is predicted to change the energy by under 0.02 eV, or 0.06 after the last that is allowed, and that change is added. A saddle whose first forces reach 0.15 eV/Å (rms) is also tested by a step off it, if any step is left. HSE06 takes its own such steps after the semilocal functional's, from that one's geometry and force constants wherever it has settled the cell.", "The remaining notes are on the crystal's structure and ground state.", "The gap in r²SCAN is typically 20 to 30% too narrow, by our tests."], "values": {"barrier_eV": 1.86, "path_crosses_the_crystal": "along b", "hops_calculated_in_DFT": [{"between": "the plain vacancy and the plain vacancy", "length_Å": 4.67, "saddle_above_the_lowest_form_eV": 1.86}, {"between": "the plain vacancy and the plain vacancy", "length_Å": 4.67, "saddle_above_the_lowest_form_eV": 1.87}], "neighbours_of_the_moving_ion": {"at_the_limiting_saddle": "4 O at 2.39 to 2.63 Å, 4 more O at 3.05 to 3.37 Å and 4 Mo at 3.53 to 3.74 Å", "nearest_other_atom_there": "O at 3.89 Å", "nearest_O_there_had_they_not_moved": "1.68 to 2.46 Å", "nearest_O_when_it_is_on_its_lattice_site": "8 at 2.66 to 2.98 Å"}, "size_correction_in_the_barrier_eV": -0.01, "by_the_learned_potential_alone": {"barrier_eV": 2.14, "energies_along_the_limiting_hop_without_size_correction_eV": [0.0, 0.22, 0.71, 1.34, 1.91, 2.15, 1.83, 1.26, 0.69, 0.22, 0.01], "limiting_hop_bows_by_Å": 0.2}}, "structure": {"cell": {"a": 7.063, "b": 7.571, "c": 15.136, "beta": 106.34}, "sites": [["Ba", "4e", 0.1779, 0.1276, 0.3165], ["Mo", "4e", 0.2817, 0.1371, 0.6002], ["Mo", "4e", 0.3296, 0.6474, 0.6348], ["Mo", "4e", 0.3479, 0.6276, 0.4148], ["O", "4e", 0.1068, 0.1468, 0.6607], ["O", "4e", 0.111, 0.6113, 0.6617], ["O", "4e", 0.1464, 0.1297, 0.4877], ["O", "4e", 0.189, 0.6153, 0.3066], ["O", "4e", 0.1961, 0.636, 0.4909], ["O", "4e", 0.3439, 0.6127, 0.1195], ["O", "4e", 0.3663, 0.1205, 0.1149], ["O", "4e", 0.4318, 0.1128, 0.929], ["O", "4e", 0.4332, 0.6394, 0.9157], ["O", "4e", 0.4953, 0.135, 0.7577]], "relaxed_in": "r²SCAN", "starting_structure": "a calculated one from the Materials Project"}, "ground_state": {"method": "r²SCAN", "program": "dft", "energy_above_hull_meV_per_atom": 6, "magnetic_order": "none"}, "notes_on_the_results": {"notes": ["As the potential relaxes it, without DFT, the vacancy is lowest on a single site. It is 0.01 eV higher on a single site. In HSE06, with the potential's correction for the cell's size, the plain vacancy is the lowest, and the plain vacancy is 0.01 eV higher.", "For comparison, r²SCAN by the DFT code puts the limiting saddle 2.09 eV above the same form of the vacancy, with the same correction for the cell's size, where HSE06 has 1.86.", "On the vacancy as r²SCAN had relaxed it, HSE06 found forces of 0.66 eV/Å (rms), and took 1 step, which moved atoms by up to 0.06 Å. On the saddle as r²SCAN had relaxed it, HSE06 found forces of 0.66 eV/Å (rms), and took 1 step, which moved atoms by up to 0.09 Å.", "Of 12 candidate hops, the potential has a finished band for 8. The search dropped 4 of the 12 beforehand, for lying over about 5 eV halfway or for sliding to another resting place. With no correction for the cell's size, it has the limiting hop's top at 2.15 eV. The lowest hops that this calculation left to the potential are one from the plain vacancy to the plain vacancy, of 6.41 Å, with its top at 3.43 eV; one from the plain vacancy to the plain vacancy, of 6.98 Å, at 3.67 eV; one from the plain vacancy to the plain vacancy, of 7.57 Å along b, at 4.54 eV by a path that bows 3.0 Å.", "HSE06's barrier was sought only for the easiest path. In the semilocal functional, the easiest path takes 2.09 eV, and joining hops into one network in all three directions takes 3.66 eV without a size correction, by a calculation that rests partly on structures which only the potential relaxed.", "In the supercell the potential has 2.15 eV for the saddle that limits its own easiest path, and on the same structures, with no atom moved, a second potential, PET-OMat, has 2.49 eV.", "The remaining notes are on the crystal's structure and ground state.", "The crystal's relaxation began in space group P2_1 with 56 atoms in the primitive cell, and ended within 0.03 Å of the higher symmetry of space group P2_1/c."]}, "run_times": {"this_property": ["HSE06 single point, 11 runs: from 54 s (56 atoms, 4 k-points) to 3.1 min (111 atoms, 1 k-point, charged cell) on 16 vCPUs, summing to 26 min.", "r²SCAN single point, 9 runs: from 30 s (56 atoms, 4 k-points) to 95 s (111 atoms, 1 k-point, charged cell) on 4 vCPUs (Intel Xeon), summing to 10 min.", "The learned potential PET-MAD, relaxations and nudged elastic bands for a vacancy's hops, then single points of the smaller cell in PET-OMat (111 atoms, at least 8 paths, minima and saddles relaxed again with 223 atoms): 19 min on 16 vCPUs (Intel Xeon).", "The learned potential PET-MAD, finite-difference Hessian to precondition DFT's steps, 4 runs (111 atoms): 1.8 to 1.9 min each on 4 vCPUs (Intel Xeon), summing to 7.5 min.", "Together these used 13 vCPU-hours."]}}